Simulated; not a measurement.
{"formula": "CsNpRuS3", "space_group": "P2_1/m", "property": "magnetic ground state among collinear orders", "method": {"name": "r²SCAN+rVV10", "program": "dft", "known_error": "On compounds of Ce, Yb and the actinides in our tests, it told rightly whether a magnet has a net moment or is an antiferromagnet in 29 of 41, and gave moments to 30 of 43 that have no magnetic order."}, "notes": ["The moments are spins alone, and a site's is that within a sphere whose radius is about 0.4 of its atom's shortest bond.", "A label such as S1 counts that element's sites, in the structure's order.", "The values with spin–orbit coupling rest on a further run, with no atom moved and the spins started along c. All the others leave it out. A small change in an actinide's spin doesn't show that the coupling matters little.", "A partly filled 5f shell has several states in r²SCAN, and a calculation can end in one that is up to 0.1 eV per atom above the lowest, with another gap and another ranking of the magnetic orders.", "The moments on neptunium are the spins alone, without the orbital moment, which opposes the spin and is usually as large or larger. The real moments on neptunium, and their order, may be quite different, or they may vanish.", "The fillings of the 5f orbitals in these states weren't compared, so some of the difference between them may not be a coupling of the spins.", "r²SCAN puts the filled 5f levels of neptunium too high and the empty ones too low, which can close a gap.", "r²SCAN+rVV10 can give a metal moments that are too large, or that the real one lacks, and can choose the wrong order."], "caution": "Some of these results are doubtful; see the notes after them.", "structure": {"cell": {"a": 9.405, "b": 3.977, "c": 9.527, "beta": 110.93}, "sites": [["Cs", "2e", 0.2017, 0.25, 0.2379], ["Np", "2e", 0.6723, 0.25, 0.1547], ["Ru", "2e", 0.0789, 0.25, 0.5893], ["S", "2e", 0.1326, 0.25, 0.8514], ["S", "2e", 0.5371, 0.25, 0.8482], ["S", "2e", 0.8202, 0.25, 0.4597]], "relaxed_in": "r²SCAN+rVV10", "starting_structure": "a calculated one from the Alexandria database"}, "values": {"magnetic_order": "antiferromagnetic", "kind_of_order_is_decided_in_this_method": true, "net_moment_μB_per_formula_unit": 0.0, "site_moments_μB": {"Np": [3.32, -3.32], "Ru": [0.14, -0.14], "S1": [0.03, -0.03], "S2": [0.06, -0.06]}, "with_spin_orbit": {"sizes_of_spin_moments_μB": {"Np": 3.13, "Ru": 0.16}}, "without_it_on_the_same_k_points": {"sizes_of_spin_moments_μB": {"Np": 3.32, "Ru": 0.14}}, "list_of_orders": [{"order": "the ground state's order (spins opposed in none of the Np–Np pairs at 3.95 Å, none at 4.03 Å, all at 7.52 Å and all at 8.01 Å)", "energy_meV_per_magnetic_atom": -11.1}, {"order": "spins opposed in none of the Np–Np pairs at 3.95 Å, none at 4.03 Å, all at 7.52 Å and none at 8.01 Å", "energy_meV_per_magnetic_atom": -10.1}, {"order": "spins opposed in none of the Np–Np pairs at 3.95 Å, none at 4.03 Å, none at 7.52 Å and all at 8.01 Å", "energy_meV_per_magnetic_atom": -0.8}, {"order": "parallel spins", "energy_meV_per_magnetic_atom": 0}, {"order": "spins opposed in all of the Np–Np pairs at 3.95 Å, half at 4.03 Å, half at 7.52 Å and half at 8.01 Å", "energy_meV_per_magnetic_atom": 9.0}]}, "ground_state": {"method": "r²SCAN+rVV10", "program": "dft", "energy_above_hull_meV_per_atom": 125}, "notes_on_the_results": {"notes": ["By their coarse meshes of k-points, the list's energies can be several meV off.", "Spins are parallel out to 6.92 Å, and opposed in all of the Np–Np pairs at 7.50 Å and in none at 7.95 Å. The spins form (100) layers 3.0 to 5.8 Å apart, two up and two down.", "This is the lowest state found from nine collinear starts. The list's distances and energies, per Np, are from rougher runs with fewer k-points, on the structure relaxed from parallel spins. With the two compared states relaxed and with the full k-points, this state lies 23 meV per Np below parallel spins. The list leaves out further states, from +8.9 up."]}}